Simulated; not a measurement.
{"formula": "CsLiSO3·2H2O", "space_group": "Cm", "property": "elastic stiffness", "method": {"name": "r²SCAN, from the stresses under strains of about 1% with the atoms relaxed, at 0 K", "program": "dft", "known_error": "In our tests of r²SCAN on semiconductors and insulators without moments, the bulk modulus was typically 6% from the measured one (167 crystals), and the shear modulus 4%, mostly too high (57)."}, "notes": ["The constants are the independent ones, in Voigt's notation, with x along a and y in the plane of a and b.", "The first three moduli are a polycrystal's, as Hill's means of Reuss's and Voigt's bounds, and they give the sound speeds and the Debye temperature. The hydrostatic bulk modulus is a single crystal's, in the limit of zero pressure. The minimum conductivity is Cahill's estimate of what vibrations alone would carry in the same solid fully disordered, at high temperature, and isn't the crystal's.", "An elastically stable crystal can still have unstable vibrations.", "The remaining notes are on the crystal's structure and ground state.", "The gap in r²SCAN is typically 20 to 30% too narrow, by our tests."], "structure": {"cell": {"a": 11.914, "b": 5.655, "c": 4.766, "beta": 108.67}, "sites": [["Cs", "2a", 0, 0, 0], ["Li", "2a", 0.3216, 0, 0.3788], ["H", "2a", 0.5413, 0, 0.4515], ["H", "2a", 0.5417, 0, 0.7859], ["H", "4b", 0.2363, 0.1347, 0.7816], ["S", "2a", 0.7405, 0, 0.2804], ["O", "2a", 0.2247, 0, 0.6454], ["O", "2a", 0.4903, 0, 0.5781], ["O", "2a", 0.6044, 0, 0.1691], ["O", "4b", 0.2763, 0.2841, 0.1341]], "relaxed_in": "r²SCAN", "starting_structure": "a measured one from the Crystallography Open Database"}, "values": {"bulk_modulus_GPa": 26.6, "shear_modulus_GPa": 10.0, "young_modulus_GPa": 26.6, "poisson_ratio": 0.33, "elastically_stable": true, "elastic_constants_GPa": {"C11": 43.6, "C12": 11.6, "C13": 16.5, "C22": 70.8, "C23": 17.7, "C33": 39.0, "C44": 7.2, "C55": 8.2, "C66": 5.8, "C15": 0.6, "C25": -1.5, "C35": -0.3, "C46": 1.6}, "density_g_per_cm3": 2.79, "hydrostatic_bulk_modulus_GPa": 26.0, "bulk_modulus_bounds_GPa": [26.0, 27.2], "shear_modulus_bounds_GPa": [8.5, 11.4], "universal_anisotropy_index": 1.7, "bulk_over_shear_modulus": 2.67, "young_moduli_along_x_y_z_GPa": [36.3, 62.0, 30.1], "linear_compressibilities_along_x_y_z_per_TPa": [14.9, 7.75, 15.8], "longitudinal_sound_speed_km_per_s": 3.78, "transverse_sound_speed_km_per_s": 1.89, "mean_sound_speed_km_per_s": 2.12, "debye_temperature_K": 271, "minimum_lattice_thermal_conductivity_W_per_m_K": 0.77}, "ground_state": {"method": "r²SCAN", "program": "dft", "energy_above_hull_meV_per_atom": 45, "magnetic_order": "none"}, "run_times": {"this_property": ["r²SCAN relaxation in a fixed cell for the elastic constants, 9 runs (12 atoms, 120 k-points): from 7 s (2 steps) to 23 s (7 steps) on 16 vCPUs (AMD EPYC), summing to 2.6 min."]}}